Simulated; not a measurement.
{"formula": "CsSmSiS4", "space_group": "P2_12_12_1", "property": "electric field gradients and quadrupole couplings", "method": {"name": "r²SCAN+rVV10", "program": "our DFT code", "known_error": "In our tests on 74 crystals, 83 quadrupole couplings of various elements lay typically 10% from the measured ones, and within 25% four times in five, though small ones can be far off."}, "notes": ["The gradients are for atoms at rest. Vzz is the tensor's principal value of largest size. A coupling is the size of eQVzz/h, for the isotope's tabulated quadrupole moment Q (Stone, IAEA, INDC(NDS)-0833, 2021). A site's number counts its element's sites in the structure's order.", "Any hyperfine field from the 4f moments of Sm is left out.", "The remaining notes are on the crystal's structure and ground state.", "Sm is calculated as trivalent, with its 4f electrons held in the core, so their moment and levels are left out. Its PAW file is pslibrary's, regenerated with an added f projector that was set by agreement with VASP.", "Sm's empty 4f level may really lie below the conduction band, and narrow the gap.", "The gap in r²SCAN+rVV10 is usually too narrow, unless a real 4f level lies inside it."], "values": {"sites": {"Cs": {"Vzz_1e21_V_per_m2": 6.68, "asymmetry": 0.29, "isotope": "133Cs", "quadrupole_coupling_size_MHz": 0.554, "highest_NQR_line_MHz": 0.118}, "Sm": {"Vzz_1e21_V_per_m2": null}, "Si": {"Vzz_1e21_V_per_m2": -1.21, "asymmetry": 0.42}, "S1": {"Vzz_1e21_V_per_m2": 10.0, "asymmetry": 0.4, "Vzz_axis": "towards a neighbouring Si", "isotope": "33S", "quadrupole_coupling_size_MHz": 16.8, "highest_NQR_line_MHz": 8.64}, "S2": {"Vzz_1e21_V_per_m2": 8.33, "asymmetry": 0.23, "Vzz_axis": "towards a neighbouring Si", "isotope": "33S", "quadrupole_coupling_size_MHz": 14.0, "highest_NQR_line_MHz": 7.05}, "S3": {"Vzz_1e21_V_per_m2": 8.78, "asymmetry": 0.08, "Vzz_axis": "towards a neighbouring Si", "isotope": "33S", "quadrupole_coupling_size_MHz": 14.7, "highest_NQR_line_MHz": 7.37}, "S4": {"Vzz_1e21_V_per_m2": 8.37, "asymmetry": 0.32, "Vzz_axis": "towards a neighbouring Si", "isotope": "33S", "quadrupole_coupling_size_MHz": 14.0, "highest_NQR_line_MHz": 7.14}}}, "structure": {"cell": {"a": 6.378, "b": 6.708, "c": 17.629}, "sites": [["Cs", "4a", -0.0032, 0.0098, 0.0325], ["Sm", "4a", 0.2069, 0.5164, 0.728], ["Si", "4a", 0.2109, 0.0182, 0.3353], ["S", "4a", 0.0517, 0.5147, 0.0933], ["S", "4a", 0.0698, 0.7489, 0.8564], ["S", "4a", 0.1061, 0.246, 0.8482], ["S", "4a", 0.1181, 0.0651, 0.221]], "relaxed_in": "r²SCAN+rVV10", "starting_structure": "a measured one from the Crystallography Open Database"}, "ground_state": {"method": "r²SCAN+rVV10", "program": "our DFT code", "energy_above_hull_meV_per_atom": 0, "magnetic_order_without_4f_moments": "none"}, "notes_on_the_results": {"notes": ["In 10²¹ V/m², Vzz comes out as −7.43 (asymmetry 0.74) at Sm. That isn't given as a value, since the 4f electrons are frozen as a round shell, which leaves out their own gradient.", "By Löwdin's projections, S1's p orbital along the axis of Vzz holds 1.36 electrons, and the two across it 1.67 each on average; S3's p orbital along the axis of Vzz holds 1.38 electrons, and the two across it 1.65 each on average; S4's p orbital along the axis of Vzz holds 1.38 electrons, and the two across it 1.66 each on average. These counts move charge from anions to cations, so they compare only between sites with like neighbours, and to about 0.03 electron. In our tests such counts followed large changes of a gradient, but not always those of about 10%."]}, "run_times": {"this_property": ["Our DFT code, r²SCAN+rVV10 single point with electric field gradients (28 atoms, 60 k-points): 24 s on 16 vCPUs (AMD EPYC).", "Our DFT code, r²SCAN+rVV10 single point (28 atoms, 60 k-points): 33 s on 16 vCPUs (AMD EPYC).", "Together these used 15 vCPU-minutes."]}}